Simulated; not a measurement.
{"formula": "Sc2RhCuAl4", "space_group": "Amm2", "property": "optical response and colour of a metal", "method": {"name": "r²SCAN", "program": "dft", "known_error": "In our tests on 21 metals, its reflectance near 633 nm missed the measured one by 4 percentage points in the median, but by 19 to 28 in copper, TiN and AuAl₂, and in an earlier test by 38 in VN."}, "notes": ["The spectrum is that of independent particles, without local fields or spin–orbit coupling. The free electrons' damping isn't calculated, but taken as 0.1 eV. The transitions between bands are smeared by 0.1 eV, and their lifetimes, which would smooth peaks and dips, are left out.", "A reflectance is a flat surface's at normal incidence, and the colour is that of its mirror reflection in daylight. They and ε are means over polarisations. The film is free-standing and has that mean ε, and the sunlight is AM1.5G. The sphere is far smaller than the wavelength, and a value for a range is a mean over photon energy.", "The lowest plasmon is taken as the first energy at which ε₁ rises through zero with an ε₂ under 2, or under 5 if that zero is sharp. The strongest peak of energy loss can lie far higher. Over 8 eV ε₁ often grazes zero, so the plasmon can be many eV wide, and another zero could have counted. Its energy hasn't been tested against measurement."], "values": {"unscreened_plasma_energy_of_free_electrons_eV": 3.72, "least_unscreened_plasma_energy_over_polarisations_eV": 2.64, "polarisation_of_plasmon_and_onset": "along b", "lowest_plasmon_eV": 15.43, "interband_onset_eV": null, "reflectance_percent": {"450 nm": 46, "550 nm": 54, "633 nm": 55, "650 nm": 56}, "permittivity_at_633_nm": {"ε1": -2.2, "ε2": 19}, "interband_ε2": {"0.5 eV": 46, "0.75 eV": 33, "1 eV": 33, "1.25 eV": 30, "1.5 eV": 30, "2 eV": 18, "3 eV": 13, "5 eV": 12}, "plasmonic_quality_−ε1/ε2_at_633_nm": 0.12, "colour_CIELAB": {"L*": 78, "a*": 0, "b*": 7, "C*": 7}, "sunlight_absorbed_by_an_opaque_piece_percent": 43, "daylight_through_a_10_nm_film_percent": 26, "width_of_hyperbolic_range_eV": 0.0, "absorption_of_a_small_sphere_in_water_um2_per_um3": {"400 to 700 nm": 17, "700 to 1350 nm": 5.0}, "mean_interband_ε2_from_800_to_2500_nm": 33}, "structure": {"cell": {"a": 6.745, "b": 4.085, "c": 9.656}, "sites": [["Sc", "2a", 0, 0, 0], ["Sc", "2b", 0.5, 0, 0.1412], ["Rh", "2a", 0, 0, 0.279], ["Cu", "2b", 0.5, 0, 0.8602], ["Al", "4c", 0.2005, 0, 0.7124], ["Al", "4c", 0.3038, 0, 0.4283]], "relaxed_in": "r²SCAN", "starting_structure": "a calculated one from the Open Quantum Materials Database"}, "ground_state": {"method": "r²SCAN", "program": "dft", "energy_above_hull_meV_per_atom": 13, "magnetic_order": "none"}, "notes_on_the_results": {"notes": ["The free electrons' plasma energy is 3.72 eV (2.6 along a, 4.7 along b and 3.5 along c). The plasmon is given for light polarised along b, where the crystal conducts best. That polarisation's ε₁ first rises through zero at 2.46 eV, but with an ε₂ of 8.9 that is too damped to count as a plasmon. The lowest zero that is sharp, or has little loss, is the plasmon at 15.43 eV.", "For light polarised along b, the ε₂ of the transitions between bands is already over 1 at 0.3 eV, the lowest energy that is looked at, so no onset is given. A clear window, in which it stays under 1 just above the plasmon, is looked for only where the plasmon lies under 5 eV.", "The absorption of a small sphere of it in water has no strong, clear peak between 0.5 and 5 eV, but rises to 46 μm² per μm³ by 5 eV. The sphere's plasmon needs ε₁ near −3.5 and a small ε₂.", "From 2.46 eV to 4.99 eV, ε₁ is negative for one polarisation and positive for another, and that is the widest of several such stretches. But to count as hyperbolic it has to be larger in size than ε₂ in both, and no such range is 0.05 eV wide. Within that stretch it comes nearest at 2.72 eV, where ε is 0.01 + 17i along a, 3.6 + 9.3i along b and −3.7 + 12i along c."]}, "run_times": {"this_property": ["r²SCAN single point with independent-particle optics (8 atoms, 540 k-points, 270-point k-mesh for the optics, 92 bands, k·p interpolation between the k-points): 97 s on 4 vCPUs (AMD EPYC)."]}}